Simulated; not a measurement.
{"material": "amorphous SiO₂/largely crystalline HfO₂ with an oxide layer of 75% Lu and 25% W", "family": "dipole layers between amorphous silica and largely crystalline hafnia", "design": {"dopant": "W", "codopant": "Lu", "share": 75}, "added_cations_1e14_per_cm2": {"Lu": 5.44, "W": 1.81}, "method": "Learned potentials made this structure. NEP89 quenched the two films, and PET-MAD relaxed them, and then, with every mass set to 25 u, melted the middle of the stack at 5000 K, held it at 3200 K for 4.5 ps, cooled it to 1400 K in 9 ps and then to 100 K, and relaxed it. r²SCAN at 500 eV (PAW, Γ point, dipole correction) then relaxed it for up to 12 steps, towards 0.12 eV/Å. Atoms tagged 0 stayed where the potentials put them, and those tagged 2 moved as one body. The undoped stacks' and crystalline oxides' values were calculated beforehand in the DFT code, with the same PAW files. A threshold shift is the vacuum step of a blank, which is the same stack with a layer of HfO₂, less this stack's.", "check_against_measurements": "This method missed its check: for six elements, differences between mean shifts were 0.32 V off, where 0.25 was allowed and predicting no change gives 0.44. That supports a large change's direction, and not its size. The other quantities are unchecked. No measured shift was compared for Lu. No measured shift was compared for W.", "limits": "There is no silicon channel, gate metal or fixed charge, and the layer was put at the interface by hand. The potentials have no explicit long-range electrostatics. PET-MAD's energies favour large dipoles more than r²SCAN's do, so it probably exaggerates differences between layers. The slab's free faces can set its gap. The melt's height is fixed by an assumed volume for each oxide, which the added thickness mostly repeats.", "note": "This is one small glass. Its step scatters from glass to glass by 0.6 to 1.2 V, depending on the layer, so only the mean of many is a prediction. A state's shares are as the DFT code divides it among the atoms, and another division would give other shares.", "zero_of_the_shifts": "The blank only adds HfO₂ to HfO₂, which should shift nothing, yet its vacuum step lies 0.26 ± 0.05 V from that of the stack with no layer, for an unknown cause. So the zero of these shifts is unsure by about that much, and those from the blank were mostly more negative than the measured ones. This layer's mean shift is negative from the blank and positive from the stack with no layer, so the calculation doesn't show which way it moves a threshold.", "threshold_shift_of_all_cells_V": {"mean": -0.104, "standard_error": 0.07, "cells": 127, "mean_from_the_stack_with_no_layer": 0.164}, "r2SCAN": {"vacuum_step_hafnia_less_silica_eV": -1.063, "slab_gap_eV": 3.413, "highest_filled_state_shares": {"O": 0.92, "Si": 0.01, "Hf": 0.03, "Lu": 0.04, "W": 0.0}, "lowest_empty_state_shares": {"O": 0.41, "Si": 0.0, "Hf": 0.01, "Lu": 0.05, "W": 0.53}, "threshold_shift_V": -0.832, "largest_force_left_eV_per_angstrom": 0.097, "dopants": {"Lu": {"effective_coordination_number": 4.95, "oxygen_bond_angstrom": 2.178, "share_of_its_oxygens_on_Si": 0.46, "share_of_its_oxygens_on_Hf": 0.38}, "W": {"effective_coordination_number": 3.85, "oxygen_bond_angstrom": 1.804, "share_of_its_oxygens_on_Si": 0.12, "share_of_its_oxygens_on_Hf": 0.25}}, "Si_O_Si_bridges": 42, "oxygens_on_one_Si": 12, "O_O_bonds": 0}, "structure_from_the_learned_potentials": {"cell_angstrom": [10.5, 10.5, 30.0], "elements": "O O O O Si Si O Si Si Si Si O O Si O O O O Si O O O Si O O O Si Si O Si Si Si Si O O O O Si O O O Si O Si O O O O Si O O O O O O Si Si O Si O O O O O Si O O O O Si O O Hf O O O O O O O O O O O O O O Hf O Hf O Hf O O Hf O O O O O Hf Hf O Hf O O O O O Hf O Hf Hf Hf O Hf O Hf O Hf O O O O O O Hf Hf Hf O Hf O O O Hf Hf Hf O O O O Hf Hf O Lu O O O O W O O O O Lu Lu O Lu W O O Lu O O O Lu O", "tags": "11100110101111110100100100100100010101110111101110000011010011101010010111211112112221122211221212112121222222211222121212121112221211212112111211111111111111111111111", "positions_angstrom": [[0.91, 6.776, 10.302], [8.508, 7.723, 15.776], [8.76, 7.618, 18.81], [1.158, 9.436, 7.472], [10.282, 9.322, 8.278], [7.58, 7.742, 11.758], [2.949, 10.269, 12.707], [3.871, 9.848, 6.786], [9.648, 4.543, 14.091], [7.702, 5.45, 6.737], [3.714, 0.251, 9.626], [4.738, 8.416, 12.954], [9.142, 7.534, 11.302], [7.6, 4.378, 16.373], [2.49, 7.191, 13.527], [9.361, 3.642, 12.727], [6.388, 6.367, 6.538], [0.642, 0.956, 12.346], [8.786, 3.986, 9.13], [4.925, 8.612, 6.616], [10.244, 4.553, 9.469], [4.45, 1.598, 9.107], [5.206, 7.167, 7.299], [7.27, 9.339, 11.632], [5.641, 7.363, 8.864], [8.546, 9.056, 5.698], [3.892, 7.014, 12.701], [4.771, 2.083, 7.594], [7.656, 3.997, 6.003], [1.134, 5.171, 10.036], [1.164, 9.407, 5.86], [3.706, 4.853, 8.194], [9.131, 0.048, 6.101], [4.832, 5.009, 9.422], [3.899, 6.18, 7.259], [8.059, 3.477, 10.475], [9.299, 10.493, 7.731], [7.933, 3.008, 12.025], [5.581, 0.45, 12.855], [3.964, 6.883, 11.052], [9.624, 7.906, 7.817], [7.192, 0.099, 12.697], [1.586, 4.382, 11.341], [4.501, 9.878, 12.327], [1.08, 8.889, 11.883], [0.422, 7.996, 5.452], [2.25, 0.519, 10.295], [7.57, 7.371, 13.327], [5.249, 6.442, 10.134], [3.931, 3.467, 7.362], [6.352, 2.299, 7.462], [4.395, 0.877, 6.551], [0.125, 0.099, 5.394], [2.744, 9.601, 5.601], [9.737, 6.157, 13.966], [1.644, 10.448, 11.682], [9.46, 7.758, 6.182], [7.993, 1.375, 12.102], [7.792, 2.586, 6.808], [8.871, 6.288, 5.962], [6.663, 3.536, 12.786], [4.574, 9.935, 10.71], [6.598, 6.674, 11.041], [8.246, 1.367, 5.819], [0.1, 8.038, 10.851], [8.867, 2.793, 8.02], [8.641, 4.051, 15.195], [2.251, 5.004, 8.893], [7.91, 5.144, 8.343], [8.89, 7.542, 14.233], [3.472, 9.816, 8.374], [10.417, 9.306, 9.852], [1.917, 2.277, 19.232], [3.257, 5.881, 20.868], [1.519, 9.449, 24.603], [2.345, 0.233, 15.351], [3.256, 7.704, 18.95], [0.765, 7.811, 18.81], [8.121, 5.633, 17.241], [6.761, 5.95, 24.606], [3.236, 9.424, 20.951], [2.028, 2.396, 17.065], [1.833, 7.698, 22.786], [9.576, 9.453, 24.553], [9.573, 5.958, 24.56], [8.718, 4.206, 19.184], [3.508, 4.344, 18.764], [5.614, 0.701, 24.174], [4.364, 4.208, 22.593], [8.206, 5.954, 23.084], [5.707, 9.619, 20.218], [4.719, 7.704, 20.349], [4.363, 0.701, 22.588], [7.089, 4.203, 22.79], [7.365, 5.988, 19.241], [7.088, 0.702, 22.79], [0.558, 6.016, 20.617], [4.319, 5.961, 24.551], [8.508, 6.076, 20.956], [1.017, 5.749, 17.248], [5.617, 4.202, 24.177], [4.526, 0.68, 20.516], [7.087, 7.702, 22.792], [4.641, 4.325, 20.466], [1.836, 0.701, 22.786], [9.616, 0.702, 22.6], [9.575, 2.452, 24.554], [6.762, 9.452, 24.606], [1.834, 4.204, 22.78], [2.951, 9.45, 23.07], [4.32, 9.453, 24.543], [9.812, 0.634, 20.487], [1.984, 9.434, 19.338], [0.371, 0.7, 24.181], [9.615, 4.204, 22.601], [5.613, 7.702, 24.178], [0.511, 2.299, 20.769], [0.372, 4.201, 24.181], [6.124, 7.537, 18.83], [0.369, 7.699, 24.184], [0.573, 9.414, 20.795], [1.518, 5.947, 24.604], [5.721, 2.226, 20.057], [1.518, 2.454, 24.597], [4.62, 1.827, 16.056], [3.243, 2.494, 20.869], [7.505, 2.608, 19.165], [2.954, 5.952, 23.072], [8.204, 9.452, 23.082], [4.321, 2.453, 24.542], [10.073, 4.149, 20.59], [6.762, 2.452, 24.601], [9.823, 8.872, 14.0], [0.777, 0.596, 18.952], [8.206, 2.452, 23.08], [9.899, 7.727, 20.531], [2.953, 2.454, 23.068], [6.102, 4.386, 18.932], [8.499, 2.451, 21.008], [9.616, 7.699, 22.6], [6.127, 4.672, 15.715], [1.955, 5.923, 19.099], [10.098, 7.293, 17.114], [4.363, 7.7, 22.59], [4.901, 3.729, 17.219], [8.404, 0.822, 19.031], [9.54, 1.113, 15.475], [4.538, 5.709, 13.313], [7.419, 10.2, 16.87], [8.782, 10.093, 15.724], [10.06, 9.373, 16.862], [1.041, 4.068, 19.181], [0.699, 4.172, 14.401], [1.08, 7.632, 15.724], [1.445, 8.994, 14.254], [1.961, 5.706, 15.282], [3.316, 0.596, 18.931], [1.131, 2.949, 12.684], [2.912, 1.902, 15.59], [3.472, 4.238, 15.714], [7.248, 2.977, 17.162], [5.04, 3.931, 14.014], [8.517, 9.385, 20.878], [7.635, 10.158, 14.162], [5.796, 5.987, 20.774], [7.372, 9.348, 18.873], [2.938, 2.554, 13.841]]}, "structure_after_r2SCAN": {"cell_angstrom": [10.5, 10.5, 30.0], "elements": "O O O O Si Si O Si Si Si Si O O Si O O O O Si O O O Si O O O Si Si O Si Si Si Si O O O O Si O O O Si O Si O O O O Si O O O O O O Si Si O Si O O O O O Si O O O O Si O O Hf O O O O O O O O O O O O O O Hf O Hf O Hf O O Hf O O O O O Hf Hf O Hf O O O O O Hf O Hf Hf Hf O Hf O Hf O Hf O O O O O O Hf Hf Hf O Hf O O O Hf Hf Hf O O O O Hf Hf O Lu O O O O W O O O O Lu Lu O Lu W O O Lu O O O Lu O", "tags": "11100110101111110100100100100100010101110111101110000011010011101010010111211112112221122211221212112121222222211222121212121112221211212112111211111111111111111111111", "positions_angstrom": [[0.959, 6.771, 10.319], [8.664, 7.504, 15.89], [8.99, 7.421, 18.993], [1.158, 9.436, 7.472], [10.282, 9.322, 8.278], [7.653, 7.688, 11.834], [3.048, 10.158, 12.741], [3.871, 9.848, 6.786], [9.784, 4.434, 14.163], [7.702, 5.45, 6.737], [3.761, 0.228, 9.645], [4.863, 8.338, 12.946], [9.201, 7.492, 11.341], [7.803, 4.202, 16.531], [2.596, 7.141, 13.578], [9.491, 3.528, 12.803], [6.388, 6.367, 6.538], [0.776, 0.934, 12.457], [8.786, 3.986, 9.13], [4.925, 8.612, 6.616], [10.24, 4.585, 9.443], [4.45, 1.598, 9.107], [5.206, 7.167, 7.299], [7.357, 9.289, 11.74], [5.641, 7.363, 8.864], [8.546, 9.056, 5.698], [3.993, 6.942, 12.761], [4.771, 2.083, 7.594], [7.656, 3.997, 6.003], [1.134, 5.165, 10.037], [1.164, 9.407, 5.86], [3.706, 4.853, 8.194], [9.131, 0.048, 6.101], [4.863, 5.002, 9.402], [3.899, 6.18, 7.259], [8.146, 3.434, 10.516], [9.299, 10.493, 7.731], [8.056, 2.951, 12.077], [5.662, 0.377, 12.929], [4.033, 6.776, 11.116], [9.624, 7.906, 7.817], [7.28, 0.042, 12.806], [1.59, 4.349, 11.328], [4.604, 9.809, 12.341], [1.097, 8.87, 11.924], [0.422, 7.996, 5.452], [2.317, 0.486, 10.365], [7.667, 7.292, 13.402], [5.304, 6.421, 10.142], [3.931, 3.467, 7.362], [6.352, 2.299, 7.462], [4.395, 0.877, 6.551], [0.125, 0.099, 5.394], [2.744, 9.601, 5.601], [9.822, 6.036, 13.966], [1.73, 10.399, 11.756], [9.46, 7.758, 6.182], [8.066, 1.319, 12.179], [7.792, 2.586, 6.808], [8.871, 6.288, 5.962], [6.806, 3.523, 12.854], [4.662, 9.931, 10.719], [6.656, 6.668, 11.051], [8.246, 1.367, 5.819], [0.138, 8.026, 10.869], [8.867, 2.793, 8.02], [8.836, 3.936, 15.321], [2.251, 5.004, 8.893], [7.91, 5.144, 8.343], [8.99, 7.403, 14.328], [3.472, 9.816, 8.374], [10.44, 9.28, 9.852], [2.165, 2.138, 19.428], [3.516, 5.693, 21.054], [1.816, 9.271, 24.815], [2.423, 0.206, 15.357], [3.487, 7.525, 19.18], [0.985, 7.688, 18.96], [8.31, 5.437, 17.429], [7.059, 5.773, 24.817], [3.506, 9.255, 21.164], [2.236, 2.244, 17.225], [2.131, 7.521, 22.998], [9.874, 9.276, 24.765], [9.87, 5.78, 24.772], [8.931, 4.029, 19.395], [3.711, 4.101, 18.963], [5.911, 0.523, 24.386], [4.661, 4.03, 22.805], [8.503, 5.776, 23.295], [5.961, 9.452, 20.423], [4.966, 7.52, 20.561], [4.661, 0.523, 22.8], [7.386, 4.025, 23.002], [7.595, 5.799, 19.444], [7.386, 0.524, 23.001], [0.82, 5.863, 20.785], [4.617, 5.783, 24.763], [8.778, 5.9, 21.157], [1.28, 5.648, 17.387], [5.915, 4.025, 24.389], [4.779, 0.509, 20.725], [7.385, 7.525, 23.004], [4.88, 4.136, 20.662], [2.134, 0.523, 22.998], [9.913, 0.525, 22.811], [9.873, 2.274, 24.766], [7.06, 9.275, 24.817], [2.131, 4.027, 22.992], [3.249, 9.272, 23.281], [4.618, 9.276, 24.754], [10.072, 0.478, 20.684], [2.229, 9.273, 19.56], [0.668, 0.523, 24.392], [9.912, 4.027, 22.812], [5.91, 7.524, 24.39], [0.785, 2.147, 20.968], [0.669, 4.024, 24.393], [6.355, 7.36, 19.052], [0.666, 7.522, 24.396], [0.838, 9.24, 21.013], [1.815, 5.77, 24.816], [5.988, 2.05, 20.281], [1.816, 2.277, 24.809], [4.761, 1.652, 16.157], [3.507, 2.328, 21.083], [7.75, 2.423, 19.348], [3.251, 5.775, 23.284], [8.501, 9.275, 23.294], [4.618, 2.276, 24.754], [10.31, 3.987, 20.783], [7.06, 2.274, 24.813], [9.897, 8.759, 14.129], [1.022, 0.434, 19.161], [8.503, 2.274, 23.292], [10.147, 7.561, 20.72], [3.25, 2.276, 23.279], [6.307, 4.203, 19.104], [8.773, 2.27, 21.199], [9.913, 7.522, 22.811], [6.32, 4.48, 15.874], [2.182, 5.75, 19.272], [10.302, 7.177, 17.252], [4.66, 7.523, 22.802], [5.106, 3.506, 17.39], [8.65, 0.644, 19.218], [9.543, 1.002, 15.742], [4.615, 5.643, 13.437], [7.499, 9.984, 17.041], [8.846, 9.948, 15.87], [10.146, 9.22, 16.989], [1.232, 3.909, 19.335], [0.851, 4.106, 14.474], [1.225, 7.508, 15.8], [1.526, 8.901, 14.327], [2.169, 5.592, 15.395], [3.558, 0.444, 19.147], [1.341, 2.921, 12.738], [3.06, 1.836, 15.69], [3.657, 4.089, 15.886], [7.472, 2.803, 17.334], [5.198, 3.861, 14.133], [8.783, 9.212, 21.074], [7.731, 10.111, 14.278], [6.054, 5.792, 20.983], [7.617, 9.167, 19.077], [3.136, 2.536, 13.922]]}, "run_times": ["melt and quench of 2 cells with the learned potential PET-MAD, 64 runs (167 atoms): 3,317 to 6,830 s each on 4 vCPUs (AMD EPYC).", "r²SCAN relaxation, 128 runs (167 atoms): 148 to 882 s each on 16 vCPUs (AMD EPYC, Intel Xeon).", "HSE06 single point, 4 runs (167 atoms): 535 to 853 s each on 16 vCPUs (AMD EPYC, Intel Xeon)."]}